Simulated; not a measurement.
{"formula": "RbScO2", "space_group": "R-3m", "property": "surface energy and band edges", "of": {"face": "(1 0 -1 4)", "termination": "O, with RbSc at 0.27 Å beneath it as cut"}, "method": {"name": "r²SCAN on a slab, with HSE06 for the band edges that are marked so", "program": "dft", "known_error": "In our tests on ten faces, ionisation energies were on average 0.4 eV off in HSE06 and 0.8 in r²SCAN, and up to 1.1 and 1.7 too low (MgO), and seven faces' affinities 0.3 and 0.4 eV off on average, and up to 0.9 and 1.2; the surface energy is untested."}, "notes": ["The band edges are the crystal's own, and leave out the face's states in the gap.", "The cut breaks 8.3 Rb–O (2.84 Å) and 8.3 Sc–O (2.16 Å) bonds per nm², for the two new faces together.", "The slab is bare and stoichiometric. A learned potential (PET-OMat) chose its cut and starting positions, from which r²SCAN relaxed it, with its middle held. A reconstruction may have been missed.", "The remaining notes are on the crystal's structure and ground state.", "The gap in r²SCAN is typically 20 to 30% too narrow, by our tests."], "structure": {"cell": {"a": 3.25, "c": 19.21}, "sites": [["Rb", "3a", 0, 0, 0], ["Sc", "3b", 0, 0, 0.5], ["O", "6c", 0, 0, 0.2226]], "relaxed_in": "r²SCAN", "starting_structure": "a calculated one from the Materials Project", "slab": {"atoms": 36, "thickness_A": 21.9, "surface_cell": {"a": 3.25, "b": 7.42, "gamma": 90.0}}}, "values": {"surface_energy_J_per_m2": 0.46, "ionisation_energy_eV": 3.83, "electron_affinity_eV": -0.01, "ionisation_energy_hse06_eV": 4.46, "electron_affinity_hse06_eV": -0.46, "filled_surface_states_above_valence_top_eV": 0.18, "tensile_surface_stress_averaged_over_directions_N_per_m": 1.5, "outer_atoms_move_out_from_slab_middle_A": {"O": -0.11}}, "ground_state": {"method": "r²SCAN", "program": "dft", "energy_above_hull_meV_per_atom": 0, "magnetic_order": "none"}, "notes_on_the_results": {"notes": ["The slab's lowest empty level lies 0.5 eV below the crystal's conduction band. It isn't counted as a state of the face, since it is bound by under 0.7 eV, if at all, and so probably spreads into the vacuum."]}, "run_times": {"this_property": ["The learned potential PET-OMat, first guess at the structure, which DFT may not use (4 atoms): 9 s on 4 vCPUs (AMD EPYC).", "The learned potential PET-OMat, screening and relaxations of candidate slabs, 3 runs (at most 128 atoms): from 24 s (1 face) to 3.3 min (13 faces) on 16 vCPUs (AMD EPYC), summing to 5.1 min.", "r²SCAN relaxation in a fixed cell, 6 runs (cell with vacuum): from 7 s (16 atoms, 15 k-points, 5 steps) to 30 s (64 atoms, 9 k-points, 4 steps) on 16 vCPUs (AMD EPYC), summing to 97 s.", "r²SCAN single point, 4 runs (cell with vacuum): from 11 s (16 atoms, 15 k-points) to 20 s (24 atoms, 21 k-points) on 4 vCPUs (AMD EPYC), summing to 63 s.", "r²SCAN single point, 5 runs (cell with vacuum): from 11 s (48 atoms, 4 k-points) to 24 s (64 atoms, 12 k-points) on 16 vCPUs (AMD EPYC), summing to 80 s.", "r²SCAN single point, 3 runs: from 6 s (4 atoms, 210 k-points) to 22 s (8 atoms, 270 k-points) on 4 vCPUs, summing to 40 s.", "r²SCAN single point with band energies, 3 runs (cell with vacuum): from 19 s (24 atoms, 45 k-points, bands at 37 k-points) to 47 s (64 atoms, 12 k-points, bands at 20 k-points) on 16 vCPUs (AMD EPYC), summing to 92 s.", "r²SCAN single point with band energies, 2 runs (4 atoms, bands at 1 k-point): 5 s (100 k-points) and 5 s (196 k-points) on 4 vCPUs (AMD EPYC).", "HSE06 single point with band energies (4 atoms, 100 k-points, bands at 3 k-points): 6 s on 16 vCPUs (AMD EPYC).", "HSE06 single point, 3 runs (cell with vacuum): from 22 s (16 atoms, 15 k-points) to 43 s (48 atoms, 4 k-points) on 16 vCPUs (AMD EPYC), summing to 91 s.", "Together these used 3.1 vCPU-hours.", "These runs were for 3 cuts of its faces together."]}}